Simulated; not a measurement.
{"series": "Al(N(CH3)2)(Cp)* → Al(N(CH3)2)* + (Cp)* (Cp is cyclopentadienyl, C5H5), on the clean faces of conductors", "what_changes": "the face", "about": "These values are gathered from the members' own records, and the series may have further members that aren't given here. A pair of members is compared in the methods that have both. The methods disagree on it if two put it in opposite orders, each by more than any stated margin, and it's otherwise too close to tell if one is within that margin. Signs are counted likewise. A percentage is null where the mean size is within the margin. Agreement between methods doesn't show that they're right.", "quantities": [{"quantity": "the reaction's energy, in eV", "methods_and_checks": ["Plane-wave PAW DFT. rev-vdW-DF2 made the structures and vibrations, from starts that learned potentials proposed, and r²SCAN+rVV10, optB88-vdW and RPBE are single points on those structures. optB88-vdW is close kin to rev-vdW-DF2, so their agreement shows little, and RPBE has no dispersion, so it binds large fragments too weakly. A star marks what is adsorbed. Each fragment is alone in its cell on a clean face, where a film that grows is crowded and rough. Energies are electronic, with no zero-point energy unless they say so. Against 9 binding energies of H, O and small molecules on Ru, Rh and Ir, derived from measurements, the mean absolute error was 0.33 eV (29% of the mean size) in rev-vdW-DF2, 0.49 (43%) in r²SCAN+rVV10, 0.33 (29%) in optB88-vdW and 0.29 (25%) in RPBE. In rev-vdW-DF2, all of them were too strong. RPBE's error is mostly that of NH₃ and two alkanes, which it binds too weakly or not at all. In rev-vdW-DF2, 7 differences between them of over 0.2 eV (0.61 on average) were 25% off, and 100% had the right sign. So rev-vdW-DF2 missed our pass mark (0.2 eV and 25%, with differences under 50% off and 85% right in sign). Trends between faces are barely tested. No measured case had a halogen, a precursor or a large ligand, or was on Mo or a compound. In all 26 whole reactions that were checked against tabulated enthalpies (of metal halides, carbonyls and RuO₄), all four methods put the way from the gaseous precursor to the film too far uphill, by a mean 1.6 to 1.9 eV a molecule (47% to 57% of the mean size). Their spread doesn't show this error, and how it's shared among the steps is unknown."], "members": [{"member": "Al₃Sc(111)", "rev-vdW-DF2": -0.34, "r²SCAN+rVV10": -0.36, "optB88-vdW": -0.28, "RPBE": -0.63}, {"member": "Al₃Ta(110)", "rev-vdW-DF2": 0.64, "r²SCAN+rVV10": 0.8, "optB88-vdW": 0.63, "RPBE": 0.51}, {"member": "Al₃Ti(110)", "rev-vdW-DF2": 0.82, "r²SCAN+rVV10": 0.92, "optB88-vdW": 0.82, "RPBE": 0.7}, {"member": "CoAl(110)", "note": "Al(N(CH3)2)(Cp)* has a ring that lies on the slab, and holds its Al by only one carbon, so it's well on the way to splitting.", "rev-vdW-DF2": 0.06, "r²SCAN+rVV10": 0.12, "optB88-vdW": 0.05, "RPBE": -0.16}, {"member": "D0₂₃-ZrAl₃(110)", "rev-vdW-DF2": 0.43, "r²SCAN+rVV10": 0.43, "optB88-vdW": 0.43, "RPBE": 0.29}, {"member": "IrAl(110)", "note": "Al(N(CH3)2)(Cp)* has a ring that lies on the slab, and holds its Al by only one carbon, so it's well on the way to splitting.", "rev-vdW-DF2": 0.06, "r²SCAN+rVV10": 0.18, "optB88-vdW": -0.01, "RPBE": -0.21}, {"member": "NiAl(100)", "note": "Al(N(CH3)2)(Cp)* has a ring that lies on the slab, and holds its Al by only one carbon, so it's well on the way to splitting.", "rev-vdW-DF2": -0.37, "r²SCAN+rVV10": -0.43, "optB88-vdW": -0.31, "RPBE": -0.61}, {"member": "NiAl(110)", "rev-vdW-DF2": 0.57, "r²SCAN+rVV10": 0.4, "optB88-vdW": 0.78, "RPBE": 0.55}, {"member": "Ni₂Al₃(10-11)", "rev-vdW-DF2": -0.28, "r²SCAN+rVV10": -0.27, "optB88-vdW": -0.25, "RPBE": -0.3}, {"member": "RhAl(110)", "rev-vdW-DF2": -0.19, "r²SCAN+rVV10": -0.26, "optB88-vdW": 0.0, "RPBE": -0.26}, {"member": "RuAl(100)", "rev-vdW-DF2": 0.08, "r²SCAN+rVV10": 0.41, "optB88-vdW": 0.11, "RPBE": -0.01}, {"member": "RuAl(110)", "note": "Al(N(CH3)2)(Cp)* has a ring that lies on the slab, and holds its Al by only one carbon, so it's well on the way to splitting.", "rev-vdW-DF2": -0.13, "r²SCAN+rVV10": -0.26, "optB88-vdW": -0.08, "RPBE": -0.73}, {"member": "γ-TiAl(110)", "rev-vdW-DF2": 0.69, "r²SCAN+rVV10": 0.79, "optB88-vdW": 0.7, "RPBE": 0.57}, {"member": "η₂-CuAl(001)", "rev-vdW-DF2": -0.16, "r²SCAN+rVV10": -0.13, "optB88-vdW": -0.14, "RPBE": -0.02}, {"member": "θ-CuAl₂(001)", "rev-vdW-DF2": 0.19, "r²SCAN+rVV10": 0.25, "optB88-vdW": 0.32, "RPBE": 0.21}, {"member": "θ-CuAl₂(101)", "rev-vdW-DF2": 0.17, "r²SCAN+rVV10": 0.13, "optB88-vdW": 0.29, "RPBE": 0.3}], "agreement": {"margin": 0.05, "all methods but RPBE": {"on_each_member's_sign": {"agree": 13, "disagree": 0, "too_close_to_tell": 3}, "on_each_pair's_order": {"agree": 96, "disagree": 8, "too_close_to_tell": 16}}, "all methods": {"on_each_member's_sign": {"agree": 11, "disagree": 2, "too_close_to_tell": 3}, "on_each_pair's_order": {"agree": 90, "disagree": 14, "too_close_to_tell": 16}}, "r²SCAN+rVV10 against rev-vdW-DF2": {"on_each_member's_sign": {"agree": 16, "disagree": 0}, "on_each_pair's_order": {"agree": 102, "disagree": 2, "too_close_to_tell": 16}, "mean_difference": 0.03, "mean_absolute_difference_as_percent_of_the_mean_size": 28.2, "mean_absolute_difference_in_changes_between_members_as_percent_of_their_mean_size": 30.2}, "optB88-vdW against rev-vdW-DF2": {"on_each_member's_sign": {"agree": 13, "disagree": 0, "too_close_to_tell": 3}, "on_each_pair's_order": {"agree": 105, "disagree": 3, "too_close_to_tell": 12}, "mean_difference": 0.0513, "mean_absolute_difference_as_percent_of_the_mean_size": 19.3, "mean_absolute_difference_in_changes_between_members_as_percent_of_their_mean_size": 18.8}, "RPBE against rev-vdW-DF2": {"on_each_member's_sign": {"agree": 12, "disagree": 2, "too_close_to_tell": 2}, "on_each_pair's_order": {"agree": 100, "disagree": 6, "too_close_to_tell": 14}, "mean_difference": -0.128, "mean_absolute_difference_as_percent_of_the_mean_size": 50.6, "mean_absolute_difference_in_changes_between_members_as_percent_of_their_mean_size": 43.5}}}, {"quantity": "the barrier, as the rise from the reactants to the highest of them, the top and the products, in eV", "methods_and_checks": ["Plane-wave PAW DFT. rev-vdW-DF2 made the structures and vibrations, from starts that learned potentials proposed, and r²SCAN+rVV10, optB88-vdW and RPBE are single points on those structures. optB88-vdW is close kin to rev-vdW-DF2, so their agreement shows little, and RPBE has no dispersion, so it binds large fragments too weakly. A star marks what is adsorbed. Each fragment is alone in its cell on a clean face, where a film that grows is crowded and rough. Energies are electronic, with no zero-point energy unless they say so. Against 15 barriers of small molecules on Ru, Rh, Ir and NiAl, derived from measurements (three are those of functionals that match molecular beams, one of them RPBE), the mean absolute error was 0.41 eV (46% of the mean size) in rev-vdW-DF2, 0.50 (55%) in r²SCAN+rVV10, 0.35 (39%) in optB88-vdW and 0.16 (18%) in RPBE. On average rev-vdW-DF2 put the 7 from the gas 0.56 eV (77%) too low, the 5 splittings on the surface 0.29 eV (31%) too low and the 3 recombinations 0.28 eV (22%) too high. In rev-vdW-DF2, 29 differences between them of over 0.2 eV (0.87 on average) were 58% off, and 86% had the right sign. So rev-vdW-DF2 missed our pass mark (0.2 eV and 25%, with differences under 50% off and 85% right in sign). RPBE met it. Trends between faces are barely tested. No measured case had a halogen, a precursor or a large ligand, or was on Mo or a silicide. In all 26 whole reactions that were checked against tabulated enthalpies (of metal halides, carbonyls and RuO₄), all four methods put the way from the gaseous precursor to the film too far uphill, by a mean 1.6 to 1.9 eV a molecule (47% to 57% of the mean size). Their spread doesn't show this error, and how it's shared among the steps is unknown."], "members": [{"member": "Al₃Sc(111)", "rev-vdW-DF2": 0.5, "r²SCAN+rVV10": 0.58, "optB88-vdW": 0.48, "RPBE": 0.49}, {"member": "Al₃Ta(110)", "r²SCAN+rVV10": 1.49, "optB88-vdW": 1.26, "RPBE": 1.31}, {"member": "Al₃Ti(110)", "note": "On a rigid slab the saddle has no imaginary mode, so its lowest one is left out of the rates.", "rev-vdW-DF2": 0.94, "r²SCAN+rVV10": 1.07, "optB88-vdW": 0.93, "RPBE": 0.9}, {"member": "CoAl(110)", "note": "Al(N(CH3)2)(Cp)* has a ring that lies on the slab, and holds its Al by only one carbon, so it's well on the way to splitting.", "rev-vdW-DF2": 0.41, "r²SCAN+rVV10": 0.55, "optB88-vdW": 0.35, "RPBE": 0.28}, {"member": "D0₂₃-ZrAl₃(110)", "rev-vdW-DF2": 0.54, "r²SCAN+rVV10": 0.64, "optB88-vdW": 0.55, "RPBE": 0.51}, {"member": "IrAl(110)", "note": "Al(N(CH3)2)(Cp)* has a ring that lies on the slab, and holds its Al by only one carbon, so it's well on the way to splitting.", "rev-vdW-DF2": 0.41, "r²SCAN+rVV10": 0.52, "optB88-vdW": 0.35, "RPBE": 0.28}, {"member": "NiAl(100)", "note": "The saddle's mode hardly changes the reacting Al–C distance, so it's mainly another motion, such as a turn, a slide or an approach to the slab. Al(N(CH3)2)(Cp)* has a ring that lies on the slab, and holds its Al by only one carbon, so it's well on the way to splitting.", "rev-vdW-DF2": 1.05, "r²SCAN+rVV10": 1.14, "optB88-vdW": 1.08, "RPBE": 0.83}, {"member": "NiAl(110)", "note": "In DFT a rough band between a minimum of the reactants and one of the products showed no saddle above both, so the top is the highest minimum on it.", "rev-vdW-DF2": 0.96, "r²SCAN+rVV10": 0.93, "optB88-vdW": 1.05, "RPBE": 0.93}, {"member": "Ni₂Al₃(10-11)", "rev-vdW-DF2": 0.64, "r²SCAN+rVV10": 0.7, "optB88-vdW": 0.66, "RPBE": 0.54}, {"member": "RhAl(110)", "note": "On the lowest proposed path DFT found no saddle, and its products relaxed straight back to the reactants. The path may rise further, so the barrier is a lower bound for it.", "rev-vdW-DF2": 0.0, "r²SCAN+rVV10": 0.0, "optB88-vdW": 0.23, "RPBE": 0.13}, {"member": "RuAl(100)", "rev-vdW-DF2": 0.46, "r²SCAN+rVV10": 0.64, "optB88-vdW": 0.49, "RPBE": 0.54}, {"member": "RuAl(110)", "note": "Al(N(CH3)2)(Cp)* has a ring that lies on the slab, and holds its Al by only one carbon, so it's well on the way to splitting.", "rev-vdW-DF2": 0.41, "r²SCAN+rVV10": 0.44, "optB88-vdW": 0.41, "RPBE": 0.0}, {"member": "γ-TiAl(110)", "rev-vdW-DF2": 0.84, "r²SCAN+rVV10": 0.93, "optB88-vdW": 0.82, "RPBE": 0.68}, {"member": "η₂-CuAl(001)", "rev-vdW-DF2": 0.49, "r²SCAN+rVV10": 0.53, "optB88-vdW": 0.53, "RPBE": 0.58}, {"member": "θ-CuAl₂(001)", "rev-vdW-DF2": 0.56, "r²SCAN+rVV10": 0.62, "optB88-vdW": 0.68, "RPBE": 0.64}, {"member": "θ-CuAl₂(101)", "rev-vdW-DF2": 0.43, "r²SCAN+rVV10": 0.47, "optB88-vdW": 0.49, "RPBE": 0.56}]}]}